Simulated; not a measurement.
{"formula": "Yb2MnSe4", "space_group": "Fd-3m", "property": "relaxed structure and formation energy", "method": {"name": "r²SCAN+rVV10", "program": "our DFT code", "known_error": "On compounds with a large volume per atom in our tests, it missed measured formation enthalpies by 0.06 eV per atom and volumes by 1.7% on average. Its competing phases and elements may have used any of our builds. Put on one zero, their energies agreed within 0.13 meV per atom in nine of ten, but about one magnetic run in fifty ended in another state."}, "notes": ["The values with spin–orbit coupling rest on a further run, with no atom moved and the spins started along c. All the others leave it out. In our tests on six compounds, our DFT code and VASP differed by 0.01 eV per atom on average in the coupling's effect on the formation energy.", "The hull is built from a list of measured and predicted phases of these elements, in the same method. Most of those were relaxed by a learned potential and then loosely by DFT, which in a few left the potential's cell as it was.", "In our tests the cohesive energies of 22 transition metals missed by 0.4 eV per atom on average, and a compound carries its elements' errors in proportion.", "The states at the Fermi level are averaged over about 0.1 eV.", "The formation energy is relative to fcc Yb, antiferromagnetic δ-Mn (lower in r²SCAN+rVV10 than its usual form) and trigonal Se.", "Our list of phases has no other structure of this formula, so none was compared.", "r²SCAN binds trivalent Yb too weakly, by about 0.6 eV for each Yb atom beyond its usual error, and divalent YbCl₂ by 0.4, in our tests against measurement. It also puts Yb's filled 4f levels too high, which narrows the gap of a compound of divalent Yb or closes it.", "r²SCAN+rVV10 can give a metal moments that are too large, or that the real one lacks, and can choose the wrong order."], "caution": "Some of these results are doubtful; see the notes after them.", "values": {"formation_energy_eV_per_atom": -1.584, "energy_above_hull_meV_per_atom": 76, "cohesive_energy_eV_per_atom": 4.26, "band_gap_eV": 0.0, "states_at_fermi_level_per_eV_per_atom": 0.58, "unenhanced_sommerfeld_coefficient_mJ_per_K2_per_mol_of_atoms": 1.38, "density_g_per_cm3": 6.44, "volume_Å3_per_atom": 26.4, "magnetic_order": "ferrimagnetic", "kind_of_order_is_decided_in_this_method": true, "net_moment_μB_per_formula_unit": 3.82, "formation_energy_with_spin_orbit_eV_per_atom": -1.605, "band_gap_with_spin_orbit_eV": 0.0, "states_at_fermi_level_with_spin_orbit_per_eV_per_atom": 0.74, "dimensions_of_bonding": 3, "is_polar": false, "nearest_neighbours_Å": {"Mn–Se": 2.52, "Yb–Se": 2.82}, "neighbours": {"Yb": "6 Se at 2.82 Å [YbSe₆ octahedron]", "Mn": "4 Se at 2.52 Å [MnSe₄ tetrahedron]", "Se": "1 Mn at 2.52 Å and 3 Yb at 2.82 Å"}, "lowest_mixture_of_other_formulas": [{"formula": "Yb3Se4", "space_group": "C2/m", "share_of_atoms": 0.667, "formation_energy_eV_per_atom": -2.077, "structure_is_by_analogy": true}, {"formula": "MnSe", "space_group": "P6_3/mmc", "share_of_atoms": 0.191, "formation_energy_eV_per_atom": -0.93, "structure_is_from": "the Materials Project"}, {"formula": "MnSe2", "space_group": "P-3m1", "share_of_atoms": 0.143, "formation_energy_eV_per_atom": -0.685, "structure_is_by_analogy": true}], "energy_above_that_mixture_meV_per_atom": 76}, "structure": {"origin_choice": 2, "cell": {"a": 11.393}, "sites": [["Yb", "16c", 0, 0, 0], ["Mn", "8b", 0.375, 0.375, 0.375], ["Se", "32e", 0.2475, 0.2475, 0.2475]], "relaxed_in": "r²SCAN+rVV10", "before_relaxation": {"source": "a calculated one from the Materials Project", "space_group": "Fd-3m", "origin_choice": 2, "cell": {"a": 11.475}, "sites": [["Yb", "16c", 0, 0, 0], ["Mn", "8b", 0.375, 0.375, 0.375], ["Se", "32e", 0.2552, 0.2552, 0.2552]]}}, "notes_on_the_results": {"notes": ["DFT reaches this structure both by itself and after a learned potential has taken the relaxation's first steps. No distortion of lower symmetry was looked for, except any that an order of spins or orbitals brings, so the crystal may be unstable against one.", "Through its 6 Se, Yb shares edges with 6 Yb, and corners with 6 Mn. Through its 4 Se, Mn shares corners with 12 Yb.", "The MnSe₂ in the mixture lies 50 meV per atom below a measured form, which is in space group Pa-3 (COD 1010097).", "The relaxed crystal is itself among the listed phases, one from the Materials Project, and the Materials Project or the COD lists a sample in its space group.", "Spin–orbit coupling's change in the states at the Fermi level is so large that it may come from a sharp peak in the density of states, and is then unreliable.", "With an open 4f shell on Yb, the crystal may really have a gap: in our tests r²SCAN left none in NaYbS₂, to which HSE06 gave 2.2 eV."]}, "run_times": {"relaxation_and_ground_state": ["Our DFT code, r²SCAN+rVV10 single point, 9 runs (14 atoms, spin-polarised): from 16 s (3×3×3 k-mesh) to 33 s (4×4×4 k-mesh, light settings) on 4 vCPUs (AMD EPYC), summing to 3.9 min.", "Our DFT code, r²SCAN+rVV10 single point, 11 runs (14 atoms, spin-polarised): from 6 s (5×5×5 k-mesh, light settings) to 26 s (4×4×4 k-mesh, light settings) on 16 vCPUs (AMD EPYC), summing to 3.1 min.", "Our DFT code, r²SCAN+rVV10 relaxation, 3 runs (14 atoms, spin-polarised): from 14 s (4×4×4 k-mesh, 3 steps) to 32 s (6×6×6 k-mesh, 4 steps) on 16 vCPUs (AMD EPYC), summing to 70 s.", "Our DFT code, r²SCAN+rVV10 single point (14 atoms, 5×5×5 k-mesh, spin-polarised, light settings): 85 s on 4 vCPUs (AMD EPYC).", "Our DFT code, r²SCAN+rVV10 single point (14 atoms, 5×5×5 k-mesh, spin-polarised, light settings): 38 s on 16 vCPUs (AMD EPYC).", "Our DFT code, r²SCAN+rVV10 single point with band energies, 2 runs (14 atoms, 6×6×6 k-mesh, spin-polarised): 26 s (bands at 13 k-points) and 41 s (bands at 65 k-points) on 16 vCPUs (AMD EPYC).", "Our DFT code, r²SCAN+rVV10 single point with density of states (14 atoms, 4×4×4 k-mesh, 8×8×8 k-mesh for the density of states, spin-polarised): 27 s on 16 vCPUs (AMD EPYC).", "Our DFT code, r²SCAN+rVV10+SOC single point with density of states (14 atoms, 4×4×4 k-mesh, 8×8×8 k-mesh for the density of states): 3.0 min on 16 vCPUs (AMD EPYC).", "Together these used 2.9 vCPU-hours."]}}